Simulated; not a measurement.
{"material": "amorphous SiO₂/largely crystalline HfO₂ with an oxide layer of 50% Bi and 50% Zr", "family": "dipole layers between amorphous silica and largely crystalline hafnia", "design": {"dopant": "Bi", "codopant": "Zr", "share": 50}, "added_cations_1e14_per_cm2": {"Bi": 3.63, "Zr": 3.63}, "method": "Learned potentials made this structure. NEP89 quenched the two films, and PET-MAD relaxed them, and then, with every mass set to 25 u, melted the middle of the stack at 5000 K, held it at 3200 K for 4.5 ps, cooled it to 1400 K in 9 ps and then to 100 K, and relaxed it. r²SCAN at 500 eV (PAW, Γ point, dipole correction) then relaxed it for up to 12 steps, towards 0.12 eV/Å. Atoms tagged 0 stayed where the potentials put them, and those tagged 2 moved as one body. The undoped stacks' and crystalline oxides' values were calculated beforehand in the DFT code, with the same PAW files. A threshold shift is the vacuum step of a blank, which is the same stack with a layer of HfO₂, less this stack's.", "check_against_measurements": "This method missed its check: for six elements, differences between mean shifts were 0.32 V off, where 0.25 was allowed and predicting no change gives 0.44. That supports a large change's direction, and not its size. The other quantities are unchecked. No measured shift was compared for Bi. No measured shift was compared for Zr.", "limits": "There is no silicon channel, gate metal or fixed charge, and the layer was put at the interface by hand. The potentials have no explicit long-range electrostatics. PET-MAD's energies favour large dipoles more than r²SCAN's do, so it probably exaggerates differences between layers. The slab's free faces can set its gap. The melt's height is fixed by an assumed volume for each oxide, which the added thickness mostly repeats.", "note": "This is one small glass. Its step scatters from glass to glass by 0.6 to 1.2 V, depending on the layer, so only the mean of many is a prediction. A state's shares are as the DFT code divides it among the atoms, and another division would give other shares.", "zero_of_the_shifts": "The blank only adds HfO₂ to HfO₂, which should shift nothing, yet its vacuum step lies 0.26 ± 0.05 V from that of the stack with no layer, for an unknown cause. So the zero of these shifts is unsure by about that much, and those from the blank were mostly more negative than the measured ones.", "threshold_shift_of_all_cells_V": {"mean": -0.333, "standard_error": 0.068, "cells": 127, "mean_from_the_stack_with_no_layer": -0.069}, "r2SCAN": {"vacuum_step_hafnia_less_silica_eV": -1.275, "slab_gap_eV": 3.85, "highest_filled_state_shares": {"O": 0.95, "Si": 0.0, "Hf": 0.04, "Zr": 0.01, "Bi": 0.0}, "lowest_empty_state_shares": {"O": 0.45, "Si": 0.02, "Hf": 0.03, "Zr": 0.06, "Bi": 0.44}, "threshold_shift_V": -0.37, "largest_force_left_eV_per_angstrom": 0.563, "dopants": {"Bi": {"effective_coordination_number": 3.77, "oxygen_bond_angstrom": 2.189, "share_of_its_oxygens_on_Si": 0.31, "share_of_its_oxygens_on_Hf": 0.62}, "Zr": {"effective_coordination_number": 5.07, "oxygen_bond_angstrom": 2.074, "share_of_its_oxygens_on_Si": 0.1, "share_of_its_oxygens_on_Hf": 0.75}}, "Si_O_Si_bridges": 45, "oxygens_on_one_Si": 6, "O_O_bonds": 0}, "structure_from_the_learned_potentials": {"cell_angstrom": [10.5, 10.5, 30.0], "elements": "O O O O O O Si Si Si O O O Si O Si Si Si Si O O O O O Si O O O Si O O Si O O O Si O O O Si O O Si O O O O O Si Si O Si O O O O O Si O O Si O Si O Si Si Si O O Si O O O O Hf Hf O Hf Hf O O Hf O O O Hf O O O O O O O Hf O Hf O O O O O Hf Hf O O O Hf Hf Hf O Hf O Hf O O O Hf O Hf O O O O O Hf O O O O O Hf O O Hf O Hf O O O Hf O O Hf Hf O O Zr O O O Zr O Bi Bi O O O O Bi O O O Bi O O Zr Zr", "tags": "1100110000001101000110000111010110110110110000010000101110000101010101111222211212222121212221212122212221121111211212122121111222121111111122121111111111111111111111", "positions_angstrom": [[9.421, 5.35, 12.79], [3.435, 5.031, 10.652], [2.245, 6.961, 6.266], [9.739, 0.756, 5.479], [9.715, 1.571, 9.586], [7.719, 10.145, 9.424], [4.377, 3.445, 7.047], [8.325, 4.834, 6.828], [2.793, 5.748, 7.194], [3.972, 4.904, 6.415], [1.731, 2.239, 9.117], [9.006, 8.667, 5.807], [5.232, 10.252, 12.566], [4.941, 8.693, 13.028], [6.05, 4.673, 9.055], [8.525, 0.738, 10.284], [5.438, 9.182, 6.883], [8.047, 7.608, 6.604], [8.058, 1.578, 7.25], [1.014, 1.147, 11.427], [3.792, 7.621, 10.925], [2.16, 9.079, 8.016], [0.265, 2.458, 7.056], [9.608, 6.411, 8.838], [4.755, 3.789, 8.607], [6.957, 4.069, 10.264], [3.822, 6.044, 13.013], [0.288, 10.186, 11.57], [3.973, 8.956, 6.208], [7.63, 3.329, 12.915], [6.451, 1.424, 7.128], [7.455, 1.676, 10.991], [5.265, 2.848, 11.797], [10.213, 9.863, 7.686], [10.398, 5.106, 11.558], [0.137, 3.61, 10.931], [1.187, 9.284, 5.609], [5.598, 6.122, 9.621], [4.197, 2.408, 12.935], [9.506, 5.06, 7.94], [9.706, 6.008, 10.389], [2.883, 4.968, 12.169], [5.422, 9.258, 8.527], [1.712, 4.614, 7.666], [3.032, 2.526, 6.933], [6.487, 8.022, 6.477], [5.645, 2.652, 6.416], [4.028, 6.363, 9.934], [9.346, 2.083, 6.39], [3.34, 6.514, 8.507], [2.411, 8.58, 6.481], [6.914, 4.845, 7.674], [6.394, 0.298, 13.573], [8.411, 7.38, 8.213], [0.654, 9.369, 10.213], [9.163, 10.402, 11.516], [0.569, 2.2, 10.272], [0.404, 7.352, 8.61], [8.251, 6.157, 5.89], [1.647, 2.975, 7.688], [6.047, 0.08, 6.324], [3.75, 7.642, 12.562], [5.942, 1.275, 8.661], [6.841, 3.06, 11.537], [10.173, 9.781, 6.065], [6.099, 10.357, 9.47], [8.738, 3.546, 5.906], [5.541, 10.234, 10.97], [0.667, 8.96, 8.63], [7.947, 2.139, 15.605], [0.347, 9.676, 13.077], [3.957, 0.779, 12.758], [8.94, 4.282, 20.897], [2.072, 4.462, 22.988], [9.07, 4.456, 22.994], [0.321, 0.32, 22.697], [0.326, 7.045, 24.09], [7.596, 8.428, 20.298], [10.463, 4.77, 18.758], [7.324, 5.571, 22.71], [3.77, 3.288, 20.312], [7.324, 0.322, 22.704], [5.575, 5.902, 24.521], [0.305, 3.042, 22.506], [3.822, 1.792, 24.09], [9.287, 9.574, 20.791], [2.071, 0.652, 24.507], [3.061, 8.698, 15.952], [5.569, 3.09, 24.474], [0.139, 8.572, 18.663], [2.081, 8.345, 24.453], [3.84, 8.294, 22.501], [0.317, 1.794, 24.089], [0.23, 2.485, 17.171], [3.83, 7.047, 24.089], [0.464, 8.484, 16.114], [9.076, 8.342, 24.467], [1.524, 1.955, 19.795], [2.076, 5.905, 24.513], [2.064, 3.092, 24.456], [5.576, 9.707, 22.985], [0.524, 7.882, 20.502], [9.072, 0.647, 24.514], [3.825, 0.322, 22.695], [5.58, 8.344, 24.464], [0.363, 0.276, 19.509], [1.554, 9.282, 14.629], [5.575, 4.456, 22.997], [2.54, 3.52, 16.633], [5.568, 0.228, 18.951], [5.664, 9.247, 20.677], [7.384, 2.884, 20.416], [5.567, 0.647, 24.512], [9.921, 4.576, 15.486], [4.999, 6.572, 16.49], [7.32, 1.793, 24.096], [6.755, 6.647, 19.692], [9.071, 9.706, 22.987], [4.262, 8.725, 18.363], [9.079, 5.9, 24.518], [3.83, 3.043, 22.508], [9.524, 0.19, 17.823], [3.828, 5.569, 22.705], [0.296, 3.442, 20.31], [5.5, 3.743, 16.813], [1.797, 10.362, 18.018], [2.036, 6.145, 17.019], [9.063, 3.09, 24.472], [7.318, 3.04, 22.511], [2.074, 9.711, 22.981], [7.329, 9.116, 18.445], [0.322, 5.568, 22.704], [1.953, 8.174, 17.642], [1.553, 9.653, 20.791], [8.42, 5.652, 19.004], [7.825, 3.688, 18.544], [6.757, 1.081, 20.258], [1.768, 0.68, 15.153], [0.73, 4.5, 16.895], [2.206, 7.292, 19.571], [0.32, 8.293, 22.504], [7.328, 7.047, 24.096], [8.758, 2.006, 17.56], [7.33, 8.291, 22.506], [9.209, 6.975, 20.347], [3.969, 4.994, 17.088], [4.774, 2.649, 14.398], [8.704, 6.767, 17.425], [5.64, 3.909, 20.852], [9.037, 8.778, 17.116], [3.91, 4.824, 19.02], [8.208, 4.852, 14.331], [5.124, 8.584, 16.329], [2.444, 8.232, 13.215], [9.418, 1.93, 19.754], [4.242, 1.636, 19.392], [4.324, 0.845, 16.794], [8.448, 0.553, 14.05], [2.936, 3.435, 12.706], [2.051, 4.308, 20.925], [8.285, 9.473, 15.42], [4.413, 7.366, 20.139], [1.367, 5.537, 12.11], [6.808, 1.154, 17.648], [5.792, 2.051, 16.012], [2.31, 1.402, 16.846]]}, "structure_after_r2SCAN": {"cell_angstrom": [10.5, 10.5, 30.0], "elements": "O O O O O O Si Si Si O O O Si O Si Si Si Si O O O O O Si O O O Si O O Si O O O Si O O O Si O O Si O O O O O Si Si O Si O O O O O Si O O Si O Si O Si Si Si O O Si O O O O Hf Hf O Hf Hf O O Hf O O O Hf O O O O O O O Hf O Hf O O O O O Hf Hf O O O Hf Hf Hf O Hf O Hf O O O Hf O Hf O O O O O Hf O O O O O Hf O O Hf O Hf O O O Hf O O Hf Hf O O Zr O O O Zr O Bi Bi O O O O Bi O O O Bi O O Zr Zr", "tags": "1100110000001101000110000111010110110110110000010000101110000101010101111222211212222121212221212122212221121111211212122121111222121111111122121111111111111111111111", "positions_angstrom": [[9.526, 5.42, 12.829], [3.582, 5.08, 10.693], [2.245, 6.961, 6.266], [9.739, 0.756, 5.479], [9.69, 1.631, 9.581], [7.686, 10.175, 9.431], [4.377, 3.445, 7.047], [8.325, 4.834, 6.828], [2.793, 5.748, 7.194], [3.972, 4.904, 6.415], [1.731, 2.239, 9.117], [9.006, 8.667, 5.807], [5.095, 10.351, 12.554], [4.85, 8.785, 12.999], [6.05, 4.673, 9.055], [8.514, 0.77, 10.269], [5.438, 9.182, 6.883], [8.047, 7.608, 6.604], [8.058, 1.578, 7.25], [0.996, 1.164, 11.421], [3.911, 7.705, 10.793], [2.16, 9.079, 8.016], [0.265, 2.458, 7.056], [9.608, 6.411, 8.838], [4.755, 3.789, 8.607], [6.92, 4.041, 10.271], [3.724, 6.26, 12.991], [0.323, 10.182, 11.56], [3.973, 8.956, 6.208], [7.651, 3.427, 12.915], [6.451, 1.424, 7.128], [7.48, 1.677, 11.079], [5.285, 2.895, 11.936], [10.213, 9.863, 7.686], [10.412, 5.146, 11.539], [0.16, 3.638, 10.94], [1.187, 9.284, 5.609], [5.663, 6.158, 9.553], [4.157, 2.508, 13.033], [9.506, 5.06, 7.94], [9.654, 6.01, 10.384], [2.903, 5.095, 12.157], [5.422, 9.258, 8.527], [1.712, 4.614, 7.666], [3.032, 2.526, 6.933], [6.487, 8.022, 6.477], [5.645, 2.652, 6.416], [4.107, 6.395, 9.89], [9.346, 2.083, 6.39], [3.34, 6.514, 8.507], [2.411, 8.58, 6.481], [6.914, 4.845, 7.674], [6.217, 0.341, 13.641], [8.411, 7.38, 8.213], [0.716, 9.368, 10.21], [9.196, 10.34, 11.398], [0.56, 2.226, 10.271], [0.404, 7.352, 8.61], [8.251, 6.157, 5.89], [1.647, 2.975, 7.688], [6.047, 0.08, 6.324], [3.677, 7.795, 12.394], [5.942, 1.275, 8.661], [6.848, 3.082, 11.581], [10.173, 9.781, 6.065], [6.07, 10.369, 9.474], [8.738, 3.546, 5.906], [5.497, 10.313, 10.98], [0.667, 8.96, 8.63], [8.025, 1.546, 15.406], [0.241, 9.766, 13.121], [3.855, 0.905, 12.735], [9.026, 3.646, 20.412], [2.146, 3.796, 22.487], [9.143, 3.79, 22.493], [0.394, -0.346, 22.196], [0.399, 6.379, 23.589], [7.593, 7.789, 19.853], [10.617, 4.534, 18.492], [7.397, 4.905, 22.209], [3.94, 2.786, 19.822], [7.397, -0.344, 22.202], [5.648, 5.236, 24.02], [0.378, 2.376, 22.005], [3.895, 1.126, 23.588], [9.281, 8.936, 20.337], [2.144, -0.014, 24.006], [3.11, 8.116, 15.505], [5.643, 2.424, 23.973], [0.157, 7.845, 18.272], [2.154, 7.679, 23.952], [3.913, 7.628, 22.0], [0.39, 1.128, 23.588], [0.207, 2.201, 17.381], [3.904, 6.382, 23.588], [0.488, 8.034, 15.747], [9.15, 7.677, 23.966], [1.464, 1.163, 19.297], [2.15, 5.24, 24.012], [2.137, 2.426, 23.955], [5.649, 9.041, 22.484], [0.586, 7.054, 20.044], [9.146, -0.019, 24.013], [3.898, -0.344, 22.194], [5.654, 7.678, 23.963], [0.343, -0.518, 19.19], [1.606, 9.14, 14.518], [5.649, 3.79, 22.496], [2.549, 2.912, 16.628], [5.574, -0.363, 18.596], [5.721, 8.642, 20.199], [7.436, 2.19, 19.952], [5.64, -0.019, 24.011], [10.013, 3.932, 15.225], [5.126, 5.852, 15.877], [7.393, 1.128, 23.595], [6.781, 6.058, 19.14], [9.145, 9.04, 22.486], [4.286, 7.914, 17.885], [9.152, 5.234, 24.017], [3.903, 2.377, 22.007], [9.677, -0.399, 17.391], [3.901, 4.903, 22.204], [0.32, 2.78, 19.692], [5.676, 3.029, 16.81], [1.902, 9.588, 17.747], [2.158, 5.574, 16.508], [9.136, 2.424, 23.971], [7.391, 2.374, 22.01], [2.147, 9.045, 22.48], [7.356, 8.614, 18.028], [0.395, 4.902, 22.203], [2.038, 7.526, 17.235], [1.609, 8.86, 20.342], [8.488, 5.066, 18.611], [7.987, 3.131, 18.145], [6.171, 0.722, 20.107], [2.014, 0.368, 15.293], [0.84, 4.037, 16.648], [2.281, 6.555, 19.117], [0.393, 7.627, 22.003], [7.401, 6.381, 23.595], [8.872, 1.434, 17.267], [7.403, 7.626, 22.005], [9.17, 6.356, 20.005], [4.157, 4.27, 16.551], [4.646, 2.635, 14.561], [8.729, 6.189, 16.97], [5.766, 3.436, 20.374], [9.085, 8.2, 16.725], [4.053, 4.396, 18.544], [8.355, 4.799, 14.369], [5.18, 7.901, 15.877], [2.328, 8.533, 12.735], [9.293, 1.194, 19.483], [4.031, 1.172, 18.705], [4.599, 0.076, 16.58], [8.436, 0.073, 13.814], [2.96, 3.61, 12.812], [2.123, 3.566, 20.375], [8.231, 8.91, 15.06], [4.464, 6.543, 19.616], [1.401, 5.642, 11.956], [6.927, 0.72, 17.586], [5.91, 1.44, 15.766], [2.597, 0.838, 17.147]]}, "run_times": ["melt and quench of 2 cells with the learned potential PET-MAD, 64 runs (166 atoms): 2,964 to 5,564 s each on 4 vCPUs (AMD EPYC).", "r²SCAN relaxation, 128 runs (166 atoms): 110 to 725 s each on 16 vCPUs (AMD EPYC, Intel Xeon).", "HSE06 single point, 4 runs (166 atoms): 494 to 808 s each on 16 vCPUs (AMD EPYC, Intel Xeon)."]}